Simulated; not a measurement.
{"formula": "AuRh(SO4)2", "space_group": "C2/m", "property": "Mössbauer parameters", "of": {"nucleus": "197Au"}, "method": {"name": "r²SCAN", "program": "dft", "known_error": "Those of linear gold(I) were 11 to 38% too small, and those of square-planar gold(III) up to 1.9 mm/s off, most of all where the measured one is near zero."}, "notes": ["Spin–orbit coupling is left out, which can move the gradients at and beside Au. In our tests it moved some heavy elements' by next to nothing, and Bi's in Bi₂Se₃ by over half.", "The line was fitted to shifts from −1.47 to +2.45 mm/s, so one outside that range may be further off.", "The remaining notes are on the crystal's structure and ground state.", "In our tests on compounds of Rh, Ir, Pd, Pt or Au with oxygen or a halogen, the gap in r²SCAN was typically 30 to 50% narrower than HSE06's, which may itself be too wide.", "With spin–orbit coupling a gap in r²SCAN is usually too narrow, so it needn't be nearer the real one than the gap without."], "values": {"sites": {"Au": {"isomer_shift_mm_per_s": null, "quadrupole_splitting_mm_per_s": -2.29, "Vzz_1e21_V_per_m2": -21.1, "asymmetry": 0.36, "Vzz_axis": "towards a neighbouring O"}}}, "structure": {"cell": {"a": 8.079, "b": 5.206, "c": 8.03, "beta": 98.53}, "sites": [["Au", "2a", 0, 0, 0], ["Rh", "2c", 0, 0, 0.5], ["S", "4i", 0.3324, 0, 0.3069], ["O", "4i", 0.2349, 0, 0.1384], ["O", "4i", 0.2383, 0, 0.4507], ["O", "8j", 0.0578, 0.268, 0.6831]], "relaxed_in": "r²SCAN", "starting_structure": "a calculated one from the Alexandria database"}, "ground_state": {"method": "r²SCAN", "program": "dft", "energy_above_hull_meV_per_atom": 67, "magnetic_order": "none"}, "notes_on_the_results": {"notes": ["The parameters are for atoms at rest. Velocities are for the γ ray of 77.3 keV. The splitting has the sign of eQVzz, for the ground level's tabulated quadrupole moment Q of +547 mb (Stone, IAEA, INDC(NDS)-0833, 2021).", "At Au the isomer shift comes out as −4.12 mm/s.", "By Löwdin's projections in the DFT code, Au's d orbitals hold 9.67 electrons, and dxy + dx²−y² − (dxz + dyz)/2 − dz² is +0.30, with z along the axis of Vzz. These counts move charge from anions to cations, so they compare only between sites with like neighbours, and to about 0.03 electron. A positive imbalance makes Vzz more positive, but uneven p orbitals, which aren't counted, often outweigh it.", "The isomer shift is against a source in Pt, from the density at the nucleus by a straight line that is fitted to the measured shifts of 12 sites. It misses those by nearly a fifth of their range, so the shift isn't given as a value."]}, "run_times": {"this_property": ["r²SCAN single point with electric field gradients (12 atoms, 256 k-points): 31 s on 4 vCPUs (Intel Xeon).", "r²SCAN single point (12 atoms, 256 k-points): 19 s on 4 vCPUs (AMD EPYC).", "Together these used 3.3 vCPU-minutes."]}}